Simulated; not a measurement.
{"formula": "LaPtGe", "space_group": "Imm2", "property": "relaxed structure and formation energy", "method": {"name": "r²SCAN", "program": "our DFT code", "known_error": "On alloys and other crystals with few anions or none in our tests, it missed measured formation enthalpies by 0.05 eV per atom and volumes by 1.5% on average. Its competing phases and elements may have used any of our builds. Put on one zero, their energies agreed within 0.13 meV per atom in nine of ten, but about one magnetic run in fifty ended in another state."}, "notes": ["DFT took every step of the relaxation. No distortion of lower symmetry was looked for, except any that an order of spins or orbitals brings, so the crystal may be unstable against one.", "The values with spin–orbit coupling rest on a further run, with no atom moved. All the others leave it out. In our tests on six compounds, our DFT code and VASP differed by 0.01 eV per atom on average in the coupling's effect on the formation energy.", "The hull is built from a list of measured and predicted phases of these elements, in the same method. Most of those were relaxed by a learned potential and then loosely by DFT, which in a few left the potential's cell as it was.", "In our tests the cohesive energies of 22 transition metals missed by 0.4 eV per atom on average, and a compound carries its elements' errors in proportion.", "The states at the Fermi level are averaged over about 0.1 eV.", "A label such as La1 counts that element's sites, in the structure's order.", "The formation energy is relative to double hcp La, fcc Pt and diamond Ge."], "caution": "Some of these results are doubtful; see the notes after them.", "values": {"formation_energy_eV_per_atom": -1.182, "energy_above_hull_meV_per_atom": 24, "cohesive_energy_eV_per_atom": 5.68, "band_gap_eV": 0.0, "states_at_fermi_level_per_eV_per_atom": 0.37, "unenhanced_sommerfeld_coefficient_mJ_per_K2_per_mol_of_atoms": 0.87, "density_g_per_cm3": 10.34, "volume_Å3_per_atom": 21.76, "magnetic_order": "none", "formation_energy_with_spin_orbit_eV_per_atom": -1.167, "band_gap_with_spin_orbit_eV": 0.0, "states_at_fermi_level_with_spin_orbit_per_eV_per_atom": 0.36, "dimensions_of_bonding": 3, "is_polar": true, "nearest_neighbours_Å": {"Pt–Ge": 2.6, "La–Pt": 3.09, "La–Ge": 3.1}, "neighbours": {"La1": "6 Ge (4 at 3.10 and 2 at 3.25 Å), 6 Pt at 3.26 Å and 4 La (2 at 3.80 and 2 at 3.99 Å)", "La2": "6 Pt (2 at 3.09 and 4 at 3.21 Å), 6 Ge (2 at 3.20 and 4 at 3.38 Å) and 4 La (2 at 3.80 and 2 at 3.99 Å)", "Pt": "3 Ge (2 at 2.60 and 1 at 2.66 Å), 6 La (1 at 3.09, 2 at 3.21 and 3 at 3.26 Å) and 1 Pt at 3.28 Å", "Ge": "3 Pt (2 at 2.60 and 1 at 2.66 Å), 1 Ge at 2.90 Å and 6 La at 3.10 to 3.38 Å"}, "lowest_mixture_of_other_formulas": [{"formula": "La3Pt2Ge3", "space_group": "Cmcm", "share_of_atoms": 0.444, "formation_energy_eV_per_atom": -1.146, "structure_is_from": "Alexandria"}, {"formula": "La3Pt4Ge4", "space_group": "Immm", "share_of_atoms": 0.306, "formation_energy_eV_per_atom": -1.105, "structure_is_by_analogy": true}, {"formula": "La3Pt4Ge2", "space_group": "C2/m", "share_of_atoms": 0.25, "formation_energy_eV_per_atom": -1.163, "structure_is_from": "Alexandria"}], "energy_above_that_mixture_meV_per_atom": -44}, "measured": ["Measured on LaPtGe (I41md): Sommerfeld coefficient 2.37 mJ/(K² mol of atoms) (from 3.2 to 7.7 K, by heat capacity, on a polycrystal).", "Measured on LaPtGe (I41md): band gap 0 eV (a metal, no gap).", "Measured on GeLaPt (tI12 (LaPtSi type), I41md): band gap 0 eV (a metal, no gap)."], "structure": {"cell": {"a": 4.522, "b": 7.508, "c": 7.692}, "sites": [["La", "2a", 0, 0, 0], ["La", "2b", 0, 0.5, 0.073], ["Pt", "4d", 0, 0.2187, 0.3663], ["Ge", "4d", 0, 0.3069, 0.7015]], "relaxed_in": "r²SCAN", "before_relaxation": {"source": "a calculated one from the Alexandria database", "space_group": "Imm2", "cell": {"a": 4.539, "b": 7.508, "c": 7.718}, "sites": [["La", "2a", 0, 0, 0], ["La", "2b", 0, 0.5, 0.0765], ["Pt", "4d", 0, 0.2169, 0.3687], ["Ge", "4d", 0, 0.3083, 0.7028]]}}, "notes_on_the_results": {"notes": ["Started from a learned potential's guess instead, DFT relaxes the crystal into another form, which isn't clearly lower.", "The crystal lies 24 meV per atom above another structure of this formula, one from the Materials Project in space group I4_1md. That structure has a formation energy of −1.206 eV per atom and 23.0 Å³ per atom, and is listed with 6 atoms in its primitive cell. On its own mesh of k-points, that structure's gap is zero in r²SCAN. The Materials Project or the COD lists a sample in that space group.", "No lower state came from starting with parallel spins."]}, "run_times": {"relaxation_and_ground_state": ["The learned potential PET-MAD, first guess at the structure, which DFT may not use (6 atoms): 17 s on 4 vCPUs (AMD EPYC).", "Our DFT code, r²SCAN single point, 13 runs: from 10 s (6 atoms, 256 k-points, light settings) to 41 s (12 atoms, 128 k-points, spin-polarised, light settings) on 4 vCPUs (AMD EPYC), summing to 4.7 min.", "Our DFT code, r²SCAN single point, 2 runs (12 atoms, 128 k-points, spin-polarised, light settings): 14 to 15 s each on 16 vCPUs (AMD EPYC).", "Our DFT code, r²SCAN relaxation, 3 runs (6 atoms): from 13 s (108 k-points, 4 steps) to 34 s (288 k-points, 7 steps) on 4 vCPUs (AMD EPYC), summing to 69 s.", "Our DFT code, r²SCAN relaxation (6 atoms, 720 k-points, 5 steps): 16 s on 16 vCPUs (AMD EPYC).", "Our DFT code, r²SCAN single point with band energies (6 atoms, 360 k-points, bands at 317 k-points): 14 s on 16 vCPUs (AMD EPYC).", "Our DFT code, r²SCAN single point with density of states (6 atoms, 192 k-points, 1,536-point k-mesh for the density of states): 29 s on 4 vCPUs (AMD EPYC).", "Our DFT code, r²SCAN+SOC single point with density of states (6 atoms, 192 k-points, 1,536-point k-mesh for the density of states): 32 s on 16 vCPUs (AMD EPYC).", "Together these used 51 vCPU-minutes."]}}